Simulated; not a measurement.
{"property": "capture of carriers at a defect's level", "host": "germanium", "formula": "Ge", "space_group": "Fd-3m", "defect": "Sb on a site of Ge next to a vacancy of Ge", "symbol": "Sb_Ge–v_Ge", "level": "(-2/-3)", "series": ["Capture at the levels of Sb_Ge–v_Ge in germanium", "Capture at the (-2/-3) level of Sb_Ge in germanium, alone and with a neighbouring defect", "Capture at the (-2/-3) level of v_Ge in germanium, alone and with a neighbouring defect"], "method": "Every value is calculated by DFT, and not measured, in our plane-wave PAW DFT code. Each is under its method's name: the screened hybrid HSE06; DD-r²SCAN, which is r²SCAN with a share of 1/ε∞ = 0.065 of unscreened exact exchange; the middle-range hybrid HISS; or plain r²SCAN, whose gap is too narrow. The cell has 216 sites, on the measured lattice (at 298 K, doi:10.1107/S0021889875010965), with a shifted 2×2×2 k-mesh and smooth cutoffs centred on 360 eV (HSE06 and HISS) and 390 eV (DD-r²SCAN and r²SCAN). The defect's runs and the band edges take large frozen cores for Ge. Each charge's start came from a search of many sites, shapes and spins in r²SCAN and HSE06, on an earlier build. HSE06 relaxed those starts. To find two states that a downhill path joins, one charge's structure is then given the other charge and relaxed. Each method relaxed both states at those spins, and followed each along the line through the minima, with closed shells kept unpolarised. Lower electronic states were searched for at both minima's structures, and not at the other points. The points take a looser SCF tolerance than the default, which moved a test's energy by under 0.2 meV. Where the carrier leaves its orbital on the defect, the difference of the two curves is extended as a straight line. Levels have Kumagai and Oba's correction (Phys. Rev. B 89, 195205), and count from that method's own band edges. Cross-sections follow Alkauskas, Yan and Van de Walle (Phys. Rev. B 90, 075202), on each method's anharmonic curves. All take HSE06's electron–phonon coupling with the bands within 26 meV of the edge, uncorrected for the cell's charge, and a point charge's Sommerfeld factor at HSE06's harmonic mean mass. That analysis is by our own code. There is no spin–orbit coupling, dispersion term, vibrational entropy or narrowing of the gap by vibrations.", "lab_check": {"result": "This kind missed most of the marks that were set before it was compared with measurements. Only its levels passed. The figures are HSE06's, mostly for Si, Ge and GaN, and no gate oxide or silicon nitride was checked.", "levels": "Passed in HSE06 and DD-r²SCAN, and missed in the other two. 55 of 57 were found, and missed by 0.13 eV on average (10% of the gap), and by up to 0.67. DD-r²SCAN's missed by 0.13, HISS's by 0.18 and r²SCAN's by 0.28. Differences within a host missed by 0.14 eV, which is 90% of their mean size, though those over 0.2 eV had the right sign in 93% of pairs. The only three in oxides (Ga₂O₃ and ZnO) were all about 0.4 eV too shallow (34 to 71% of their depth). HSE06's gaps of GaN and AlN are 8% too narrow, and the other hybrids' 5 to 16% too wide. Oxides' gaps may be further off.", "relaxation_energies": "Missed. 20 were too large by 0.17 eV on average (53% of the measured mean), as an offset and not a factor, and the other hybrids' were larger still. In GaN about 0.07 eV of that comes from how the measured ones are defined. Changes within a host were good to 28%, and those over 0.1 eV had the right sign in 96% of pairs. Ten phonon energies were 37% too low, largely as they leave out the ions beyond the cell.", "light": "Missed. All 16 energies were too low, by 0.45 eV on average (17%; DD-r²SCAN's missed by 12% and HISS's by 11%) and by up to 1.3 in ZnO, though changes over 0.2 eV within a host all had the right sign. Ten widths in GaN were within 11% on average, but their order was unreliable.", "cross_sections": "Missed badly. 30 of 44 got a value. The 16 that release under three times their relaxation energy were off by a median factor of 10, and by up to 10⁵. The other 14 were off by a median factor of about 6,000, and by up to 10¹⁰ or more, nearly all too low, as were all 7 at attractive centres.", "barriers": "Missed. The cross-sections' own had a value for only 11, which missed by 0.02 eV on average, or as much as their size. Of the 16 classical barriers on the curves, 8 were under 0.1 eV, and the rest were 0.12 to 2.3 eV. So a high barrier or a small cross-section here doesn't show that the real capture is slow."}, "known_error": "A random sample, of 69 levels of 25 defects, was repeated in HSE06 in a cell about twice as large, at one k-point. In gaps over 2 eV the levels moved by 0.3% of the gap on average, the relaxation energies by 1.5% of their mean and the barriers by 5% of theirs. In narrower gaps those were 1.3%, 7% and 27%, the last mostly in a few cases. Cross-sections typically moved under twofold, but at worst by over 10⁵ (in Ge). By the later, fuller set of those repeats, about one in nine distances between the minima, and one in seven Huang–Rhys factors, moved by 10% or more. Searching 26 crossings in all coordinates changed their barriers by about 20% of their mean, and lowered 5 by over 0.1 eV. In a small cell, VASP's HSE06 repeated 172 sums of the two relaxation energies to 0.3% of their mean in the wider gaps, and to 0.5% in the narrower. In one more it ended in another electronic state, and was 55% higher. A barrier that rests on an extended curve is rough. Searching 61 defects again, with three times the random moves, found a lower state at 7 of their 183 stable charges (4%).", "definitions": "Q is the mass-weighted distance along the straight line from the higher charge's minimum (x = 0) to the lower's (x = 1). A charge's relaxation energy is its energy at the other's structure above its own minimum. Its phonon energy is from the cell's curvature along Q about that minimum, and its Huang–Rhys factor counts the phonons in its relaxation. A barrier on the curves is the least classical energy at which the two states meet, with the carrier at its band's edge. Tunnelling or a crossing off the line can make a real activation energy far lower, and a repulsive centre's field adds to it. Marcus's is (released − λ)²/4λ, for the mean relaxation energy λ, where the two are within twofold. A capture is inverted if it releases more than the final charge's relaxation energy. Light's energies are vertical ones, between the level and that band's edge. They're given where they lie in the gap and both charges keep the carrier on the defect, and don't show that it glows. A width is at half height, for a Gaussian. It takes one vibration along the line for all those in the cell, and so is narrower than they would give wherever soft and stiff ones both take part. A cross-section is for direct capture by many phonons alone, into one final structure, and is the coefficient over √(3kT/m), with the density-of-states mass. It leaves out capture through excited or hydrogen-like states, other vibrations, Auger capture and light, so a real one can be far larger. The carrier is taken to be in its band, though many oxides trap holes by themselves. A host's atom between the sites, with an empty site beside it, has sometimes just swung aside by about 1 Å, with its bonds whole. A small v is a vacancy.", "notes_with_values_in_HSE06_unless_they_name_another_method": ["Some of these results are doubtful; see the notes after them."], "band_gap_eV": {"HSE06": 0.79, "DD-r²SCAN": 0.7, "HISS": 1.06, "r²SCAN": 0.45}, "level_above_valence_band_eV": {"HSE06": 0.55, "DD-r²SCAN": 0.54, "HISS": 0.75}, "distance_between_the_minima_u½Å": {"HSE06": 1.49, "DD-r²SCAN": 1.51, "HISS": 2.61}, "longest_move_of_an_atom_Å": {"HSE06": 0.06, "DD-r²SCAN": 0.06, "HISS": 0.12}, "states": [{"charge": -2, "net_spin_μB": 1, "structure_in_HSE06": "One Sb lies 0.45 Å from a 4-fold site of Ge, with 6 Ge at 2.65 to 3.32 Å. A 4-fold site of Ge is empty, 2.00 Å from the Sb.", "relaxation_energy_eV": {"HSE06": 0.04, "DD-r²SCAN": 0.04, "HISS": 0.09}, "phonon_energy_meV": {"HSE06": 13, "DD-r²SCAN": 12, "HISS": 11}, "Huang_Rhys_factor": {"HSE06": 3.3, "DD-r²SCAN": 3.3, "HISS": 7.9}}, {"charge": -3, "net_spin_μB": 0, "structure_in_HSE06": "One Sb lies 0.49 Å from a 4-fold site of Ge, with 6 Ge at 2.66 to 3.23 Å. A 4-fold site of Ge is empty, 1.96 Å from the Sb.", "relaxation_energy_eV": {"HSE06": 0.05, "DD-r²SCAN": 0.05, "HISS": 0.12}, "phonon_energy_meV": {"HSE06": 14, "DD-r²SCAN": 13, "HISS": 12}, "Huang_Rhys_factor": {"HSE06": 3.6, "DD-r²SCAN": 3.5, "HISS": 9.9}}], "electron_capture": {"reaction": "Sb_Ge–v_Ge(-2) + e⁻ → Sb_Ge–v_Ge(-3)", "centre": "repulsive", "energy_released_eV": {"HSE06": 0.24, "DD-r²SCAN": 0.16, "HISS": 0.31}, "barrier_on_the_curves_eV": {"HSE06": 0.12, "DD-r²SCAN": 0.06, "HISS": 0.07}, "Marcus's_barrier_eV": {"HSE06": 0.2, "DD-r²SCAN": 0.08, "HISS": 0.1}, "emitted_light_eV": {"HSE06": 0.19, "DD-r²SCAN": 0.12, "HISS": 0.19}, "its_width_at_0_K_eV": {"HSE06": 0.06, "DD-r²SCAN": 0.06, "HISS": 0.09}, "absorbed_light_that_frees_the_carrier_eV": {"HSE06": 0.28, "DD-r²SCAN": 0.2, "HISS": 0.4}, "doubts_on_the_cross_section": "In HSE06 the capture releases over three times its relaxation energy, where one vibration gives far too little, and other routes usually take over. The coupling is that of one of several orbitals of nearly the same energy, so the carrier's own may differ.", "direct_multiphonon_cross_section_at_300_K_cm²": {"HSE06": 1.3e-18, "DD-r²SCAN": 1.1e-17, "HISS": 1e-17}, "its_range_among_the_hybrids_in_decades": 0.9, "in_HSE06": {"coupling_eV_per_u½Å": 0.0045, "coupling_taken_at": "Sb_Ge–v_Ge(-3)", "Sommerfeld_factor_at_300_K": 0.033, "coefficient_at_300_K_cm³_per_s": 3.3e-11, "cross_section_cm²": {"150 K": 2.5e-20, "450 K": 6.4e-18}, "its_activation_energy_near_300_K_eV": 0.12}}, "hole_capture": {"reaction": "Sb_Ge–v_Ge(-3) + h⁺ → Sb_Ge–v_Ge(-2)", "centre": "attractive", "energy_released_eV": {"HSE06": 0.55, "DD-r²SCAN": 0.54, "HISS": 0.75}, "barrier_rests_on_an_extended_curve_in": "HSE06 and DD-r²SCAN", "barrier_on_the_curves_eV": {"HSE06": 2.15, "DD-r²SCAN": 2.35, "HISS": "not found, as the level stops moving"}, "Marcus's_barrier_eV": {"HSE06": 1.43, "DD-r²SCAN": 1.46, "HISS": 0.97}, "emitted_light_eV": {"HSE06": 0.51, "DD-r²SCAN": 0.5, "HISS": 0.66}, "its_width_at_0_K_eV": {"HSE06": 0.05, "DD-r²SCAN": 0.05, "HISS": 0.05}, "absorbed_light_that_frees_the_carrier_eV": {"HSE06": 0.6, "DD-r²SCAN": 0.59, "HISS": 0.87}, "doubts_on_the_cross_section": "In HSE06 the capture releases over three times its relaxation energy, where one vibration gives far too little, and other routes usually take over. An attractive centre often captures much faster through its hydrogen-like states.", "direct_multiphonon_cross_section_at_300_K_cm²": {"HSE06": "under 1e-24", "DD-r²SCAN": "under 1e-24"}, "in_HSE06": {"coupling_eV_per_u½Å": 0.026, "coupling_taken_at": "Sb_Ge–v_Ge(-2)", "Sommerfeld_factor_at_300_K": 8.8}}, "agreement_between_methods": {"the_level_lies": {"in the gap's upper half": "HSE06, DD-r²SCAN and HISS"}, "the_lower_barrier_on_the_curves_is": {"the electron's": "HSE06 and DD-r²SCAN"}, "the_electron's_capture_is": {"inverted": "HSE06, DD-r²SCAN and HISS"}, "the_hole's_capture_is": {"inverted": "HSE06, DD-r²SCAN and HISS"}, "range_of_λ_among_the_hybrids_as_percent_of_its_mean": 98}, "atoms_in_HSE06": {"orbital_that_takes_the_carrier": "By Löwdin's projections at x = 0.5 and one k-point, which can make like atoms differ, it has 17% on Ge3 (mostly p) and 11% on Ge1 (mostly p), and 25% on the half of the atoms that is furthest from the defect.", "bonds_and_near_distances_that_change_most_Å_from_-2_to_-3": ["Ge3–Sb1 3.319 → 3.229", "Ge2–Sb1 3.302 → 3.230", "Ge1–Sb1 3.302 → 3.230", "Ge9–Ge12 2.472 → 2.457", "Ge3–Ge11 2.488 → 2.502", "Ge10–Ge13 2.472 → 2.457", "Ge7–Ge2 2.521 → 2.508", "Ge14–Ge7 2.470 → 2.457", "Ge1–Ge8 2.520 → 2.508"], "shortest_distances_between_a_vacancy's_neighbours_Å": ["Ge–Ge 3.25 → 3.23 (4.00 in the perfect crystal)", "Ge–Ge 3.25 → 3.23 (4.00 in the perfect crystal)", "Ge–Ge 3.29 → 3.24 (4.00 in the perfect crystal)", "Ge–Sb 3.30 → 3.23 (4.00 in the perfect crystal)", "Ge–Sb 3.30 → 3.23 (4.00 in the perfect crystal)", "Ge–Sb 3.32 → 3.23 (4.00 in the perfect crystal)"], "columns": "atom | place at x = 0, in Å from the defect's middle | move to x = 1, in Å | moments at x = 0 and 1, in μB", "nearest_atoms": ["Sb1 | -0.58 -0.58 -0.58 | 0.02 0.02 0.03 | 0.02 0.00", "Ge1 | -0.55 1.78 1.74 | -0.01 -0.04 0.00 | 0.07 0.00", "Ge2 | 1.78 -0.55 1.74 | -0.05 -0.01 0.00 | 0.08 0.00", "Ge3 | 1.77 1.77 -0.54 | -0.04 -0.04 -0.01 | 0.13 0.00", "Ge4 | 0.58 -2.27 -2.26 | 0.01 0.02 0.01 | 0.01 0.00", "Ge5 | -2.27 0.58 -2.26 | 0.02 0.01 0.01 | 0.01 0.00", "Ge6 | -2.26 -2.26 0.59 | 0.01 0.01 0.01 | 0.01 0.00", "Ge7 | 0.64 -2.15 3.32 | 0.01 -0.01 0.02 | 0.03 0.00", "Ge8 | -2.15 0.65 3.32 | -0.01 0.01 0.01 | 0.03 0.00", "Ge9 | 0.62 3.33 -2.15 | 0.04 0.01 -0.01 | 0.03 0.00", "Ge10 | 3.33 0.62 -2.15 | 0.01 0.04 -0.01 | 0.03 0.00", "Ge11 | 3.35 3.35 0.56 | -0.02 -0.02 -0.04 | 0.02 0.00", "Ge12 | 1.97 4.78 -3.62 | 0.00 0.01 -0.01 | 0.02 0.00", "Ge13 | 4.78 1.97 -3.62 | 0.01 0.00 -0.01 | 0.02 0.00", "Ge14 | 1.98 -3.62 4.78 | -0.01 -0.01 0.01 | 0.02 0.00"]}, "curves_in_HSE06": {"columns": "x | Q in u½Å | the cell's energy in eV above its own minimum, of Sb_Ge–v_Ge(-2) | of Sb_Ge–v_Ge(-3). Brackets mark a point that the curve leaves out, as one charge's electrons are changing their state there or before it, and a dash one that wasn't obtained.", "points": ["-7.94 | -11.87 | 2.575 | –", "-5.86 | -8.77 | 1.399 | (2.043)", "-3.98 | -5.95 | 0.631 | 1.140", "-1.82 | -2.72 | 0.132 | 0.376", "0.00 | 0.00 | 0.000 | 0.048", "0.25 | 0.37 | 0.003 | 0.027", "0.50 | 0.75 | 0.011 | 0.012", "0.75 | 1.12 | 0.024 | 0.003", "1.00 | 1.49 | 0.042 | 0.000", "2.68 | 4.00 | (0.274) | 0.145", "4.39 | 6.57 | – | 0.615", "6.05 | 9.05 | – | 1.419", "7.72 | 11.54 | – | 2.624"]}, "host_crystal": {"primitive_cell_Å": ["0.0000 2.8289 -2.8289", "-2.8285 -2.8288 0.0000", "0.0000 2.8289 2.8289"], "supercell_matrix": [[3, 6, 3], [3, 0, 3], [3, 0, -3]], "nearest_image_Å": 17, "means_over_directions_in_HSE06": {"optical_permittivity": 15.36, "static_permittivity": 15.4}, "masses_of_one_band_and_valley_in_HSE06": {"electron": {"density_of_states": 0.21, "harmonic_mean": 0.12}, "hole": {"density_of_states": 0.39, "harmonic_mean": 0.077}}}, "notes_on_the_results": {"notes_with_values_in_HSE06_unless_they_name_another_method": ["In HSE06 and DD-r²SCAN Sb_Ge–v_Ge(-2) has a partly filled level, so its values are less sure.", "In HSE06 and DD-r²SCAN part of the carrier's orbital lies far from the defect's middle, so its values may depend on the cell's size.", "In HISS the level stops moving along the line before it reaches the valence band. An excited state, which an extended curve may follow, or other motions could still take it there, so this doesn't show that holes are captured slowly.", "In HISS the carrier moves to other atoms on the way to the valence band, and the curves follow it. Its first orbital might still reach the band.", "In r²SCAN a carrier spread over the cell on relaxing, so there are no values."]}, "run_times": ["HSE06 relaxation and search for lower electronic states in our DFT code, 3 runs (215 atoms): 33 to 48 s each on one H200.", "HSE06 in our DFT code: both charges' relaxations, the points of both curves, and the searches for lower electronic states (215 atoms): 338 s on one H200.", "HSE06 relaxation of the perfect supercell, and band edges in the primitive cell, in our DFT code (216 atoms): 15 s on one H100.", "HSE06 electron–phonon couplings with the band edges in our DFT code (215 atoms): 262 s on one H200.", "DD-r²SCAN in our DFT code: both charges' relaxations, the points of both curves, and the searches for lower electronic states (215 atoms): 481 s on one H200.", "DD-r²SCAN relaxation of the perfect supercell, and band edges in the primitive cell, in our DFT code (216 atoms): 21 s on one H200.", "HISS in our DFT code: both charges' relaxations, the points of both curves, and the searches for lower electronic states (215 atoms): 528 s on one H200.", "HISS relaxation of the perfect supercell, and band edges in the primitive cell, in our DFT code (216 atoms): 36 s on one H200.", "r²SCAN in our DFT code: both charges' relaxations, the points of both curves, and the searches for lower electronic states (215 atoms): 1,673 s on 32 vCPUs (AMD EPYC).", "r²SCAN relaxation of the perfect supercell, and band edges in the primitive cell, in our DFT code (216 atoms): 46 s on 32 vCPUs (AMD EPYC)."]}